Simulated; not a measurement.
{"formula": "SnO2", "space_group": "Pbcn", "property": "doping limits", "method": {"name": "r²SCAN supercells of the charged native defects, at one k-point, corrected for their size, and set against HSE06's band edges", "program": "VASP 6.6.1, with our DFT code for the band edges and the permittivity, and pydefect 0.10.1 for the correction", "known_error": "Where two crystals' limits differed by 0.75 eV or more, the one with the lower value had reached the higher measured carrier density in 26 of 26 p-type pairs, mostly against three oxides, and 36 of 47 n-type ones, and in wide gaps the limits can be too hopeful by 0.7 eV or more."}, "notes": ["The limits are from vacancies of Sn and O; interstitial Sn and O; the antisites O on Sn and Sn on O. Net charges are in brackets, with any spin. With its electrons paired, each is taken at its usual charges, or, if it has none, at growing charges of both signs, up to one that is too great for it, and beyond 4 only as far as its ions' full charges lead. Unpaired electrons are tried where one of those states has a level for them. A listed state needn't be the defect's stable one anywhere in the gap, and at a high charge may include carriers that the host traps beside it. The supercell has 96 atoms, and its images lie 11.1 Å apart. There, at one mean-value k-point, away from Γ, VASP relaxed 45 defect structures with PBEsol, and then, with r²SCAN, each defect's best at each charge that it held. A relaxation stops, often at its first step in the second functional, once it is predicted to gain under 4 meV more in the first or 8 meV in the second, and that gain is counted. One that runs out of steps may have up to 50 meV left. The size correction (after Kumagai and Oba) uses a static permittivity of 11.4 to 12.0 by axis.", "A limit is the Fermi level at which the first of these native defects costs nothing, and says nothing of whether a dopant dissolves or is shallow.", "The remaining notes are on the crystal's structure and ground state.", "The gap of an oxide of Zn, Cd, In or tetravalent Sn in r²SCAN is often half the real one."], "caution": "Some of these results are doubtful; see the notes after them.", "values": {"host_band_gap_eV": 3.13, "p_type_limit_above_valence_band_eV": 0.97, "n_type_limit_below_conduction_band_eV": -2.46, "growth_for_these_limits": "the best for each doping"}, "structure": {"cell": {"a": 4.731, "b": 5.745, "c": 5.239}, "sites": [["Sn", "4c", 0, 0.1651, 0.25], ["O", "8d", 0.2298, 0.1077, 0.5789]], "relaxed_in": "r²SCAN", "starting_structure": "a calculated one from the Open Quantum Materials Database"}, "ground_state": {"method": "r²SCAN", "program": "our DFT code", "energy_above_hull_meV_per_atom": 17, "magnetic_order": "none"}, "notes_on_the_results": {"notes": ["Aligned by the mean electrostatic potential, HSE06's valence-band top lies 0.89 eV below r²SCAN's, and its conduction-band bottom 0.14 eV above r²SCAN's, whose gap is 2.10 eV with the supercell's settings. These values leave out spin–orbit coupling, which hardly changes the ground state's gap. The chemical potentials are bounded by the crystal's competing phases, calculated in our DFT code with r²SCAN at 0 K, and by O₂ at 1000 K and 1 bar, with free energies from CODATA and the NIST-JANAF tables. Any lower form of its own formula is ignored.", "p-type limit: 0.97 eV, counted from the valence-band top into the gap. With the Fermi level there, the O vacancy (2+) costs nothing. This is in the growth that favours p-type doping most, with chemical potentials, counted from the elements at 0 K, of −3.36 eV for Sn and −1.10 eV for O, in equilibrium with O₂ gas at 1000 K and 1 bar.", "In that growth, with the Fermi level at the valence-band top, the formation energies, in the order in which the donors would pin it, are −1.93 eV for the O vacancy (2+), −3.38 eV for interstitial Sn (4+), −2.04 eV for Sn on O (6+), −1.46 eV for Sn on O (5+, spin 1/2), −0.96 eV for Sn on O (4+), 0.61 eV for the O vacancy (+, spin 1/2), 6.73 eV for O on Sn (3+, spin 3/2), 7.22 eV for O on Sn (2+, spin 1) and 8.47 eV for O on Sn (+, spin 1/2). Around the O vacancy (2+), its 3 nearest Sn (at first 2.04 to 2.11 Å away) move about 0.25 Å outwards.", "n-type limit: −2.46 eV, counted from the conduction-band bottom into the gap, and so inside the band. Only with the Fermi level there would the Sn vacancy (4−) cost nothing. This is in the growth that favours n-type doping most, with chemical potentials, counted from the elements at 0 K, of 0.00 eV for Sn and −2.78 eV for O, in equilibrium with elemental Sn.", "In that growth, with the Fermi level at the conduction-band bottom, the formation energies, in the order in which the acceptors would pin it, are 9.84 eV for the Sn vacancy (4−), 6.34 eV for interstitial O (2−), 10.13 eV for the Sn vacancy (3−, spin 1/2), 15.22 eV for O on Sn (4−), 13.56 eV for O on Sn (3−, spin 1/2), 6.05 eV for interstitial O (−, spin 1/2), 13.36 eV for O on Sn (2−) and 13.88 eV for O on Sn (−, spin 1/2). Where a defect costs more at a greater charge, by these energies it never takes that charge with the Fermi level in the gap. Around the Sn vacancy (4−), its 6 nearest O (at first 2.04 to 2.11 Å away) move about 0.15 Å outwards.", "HSE06 often falls short in a gap this wide. DD-RSH-CAM, a hybrid whose exact exchange follows the crystal's screening in r²SCAN, puts the band edges 4.3 eV apart, by our DFT code and without spin–orbit coupling. In oxides that is often 0.5 eV or more too wide. With its edges in place of HSE06's, the same defects would give a p-type limit of 1.94 eV and an n-type limit of −2.25 eV. In our tests on four oxides and nitrides, published n-type limits lay within about 0.2 eV of DD-RSH-CAM's, and three p-type ones between the two hybrids'.", "O on Sn (4+) is left out, since it doesn't hold that charge here, and takes electrons from the valence band or from distant atoms. Interstitial Sn (2+), Sn on O (2+), O on Sn (6−), O on Sn (5−), Sn on O (2−) and Sn on O (−) are left out, since each doesn't hold that charge here, and gives electrons to the conduction band or to distant atoms. Whether a defect holds a charge was tested only in PBEsol or r²SCAN, so a state that is left out might be held with the Fermi level between r²SCAN's band edge and HSE06's. The n-type limit lies beyond r²SCAN's own band edge, so such a state could pin the Fermi level sooner. Far inside a band, a charge state that wasn't calculated can form first. So may one that the defect doesn't hold at the band's edge. Such a limit can therefore be too hopeful, by up to about 1 eV.", "The remaining notes are on the crystal's structure and ground state.", "The crystal lies 17 meV per atom above another structure of this formula, one from the Materials Project in space group P4_2/mnm."]}, "run_times": {"this_property": ["Our DFT code, r²SCAN single point (12 atoms, 72 k-points): 7 s on 4 vCPUs (Intel Xeon Platinum 8488C).", "Our DFT code, HSE06 single point with band energies (12 atoms, 64 k-points, bands at 2 k-points): 21 s on 16 vCPUs (Intel Xeon 6975P-C).", "Our DFT code, r²SCAN single point with band energies (12 atoms, 128 k-points, bands at 4 k-points): 5 s on 4 vCPUs (AMD EPYC).", "Our DFT code, r²SCAN DFPT Γ-point phonons, permittivity and Born charges with their ground state (12 atoms, 120 k-points, further k-points of its own for the field's response): 2.6 min on 4 vCPUs (Intel Xeon 6975P-C).", "pydefect, finite-size charge corrections, 66 runs: 2 to 4 s each on 4 vCPUs (Intel Xeon), summing to 2.5 min.", "Our DFT code, r²SCAN DFPT permittivity and Born charges with their ground state (12 atoms, 120 k-points, further k-points of its own for the field's response): 25 s on 16 vCPUs (AMD EPYC).", "Our DFT code, RPA@r²SCAN dielectric matrix at one q-point with its ground state (12 atoms, 4 k-points, 1,278 empty bands, 150 eV screening cutoff): 41 s on 16 vCPUs (Intel Xeon).", "Our DFT code, DD-RSH-CAM single point (12 atoms, 64 k-points): 17 s on 16 vCPUs (AMD EPYC 9R45).", "Our DFT code, DD-RSH-CAM's screened stand-in single point with band energies (12 atoms, 64 k-points, bands at 2 k-points): 84 s on 16 vCPUs (Intel Xeon).", "Its runs, timed or not, include those on the perfect crystal, and any on an element, but not those behind its hull of competing phases."]}}